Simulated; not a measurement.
{"material": "amorphous Si₀.₉Zr₀.₁O₂ on GaAs", "family": "amorphous insulators on silicon, germanium and other cubic channels", "design": {"channel": "GaAs", "host": "Si", "guest": "Zr", "share": 0.1, "nitrogen": 0}, "what": "one cell of amorphous Si₀.₉Zr₀.₁O₂", "formula": "Zr4O76Si34", "method": "Quenched from the melt with the learned potential PET-MAD, which also gave the vibrations, and relaxed with its cell in r²SCAN (our DFT code). The gap with vibrations is from one snapshot, so its difference from the gap at rest is noisy. A gap is at Γ. It passes over one filled level for every 20 anions, and up to as many empty ones that are spread over fewer than ten atoms. The optical permittivity is from r²SCAN in VASP.", "check_against_measurements": {"summary": "This method failed its check, against internal photoemission from one group on 12 channels and photoemission from seven groups on silicon. Between channels, a change in the insulator's conduction edge over the channel's valence edge was 0.68 eV off (root mean square), where 0.5 was allowed and predicting no change gives 0.70. A change of insulator was 0.69 eV off for electrons, against 0.64, and 0.87 for holes, against 0.92. Without silica, both were about twice as far off as predicting no change. Against internal photoemission, the conduction edges of insulators other than silica lay 0.5 eV too low on silicon, on average, and 0.5 eV too high on germanium. Barriers for holes were 0.7 eV too high on average, and Al₂O₃'s and HfO₂'s on silicon 0.9 to 2.3 eV too high. Nine of the alloy channels weren't compared, SiGe among them. The channel's gap, which the barrier for electrons subtracts, is unchecked, as are the density, the permittivity and the bonds.", "properties": {}}, "caveats": ["By our own rule, a cell is partly crystallised if its cations' strongest Bragg peak is over half a perfect crystal's. Glassy ones have 0.15 to 0.4 of it, and some lie between.", "The hybrid's gaps of these glasses can miss those of real films by about 2 eV either way. Silica's is 9.9 eV against a measured 8.9 (Afanas'ev and Stesmans, 2000)."], "quench_ps": 13.8, "partly_crystallised": false, "density_g_cm3": 2.488, "optical_permittivity_zz": 2.299, "gap_ev": {"r2scan": 5.732, "hse06": 6.931, "dielectric_dependent_pbe0": 9.634, "dielectric_dependent_pbe0_with_vibrations": 9.374}, "cations": {"Si": {"anions_around": 4.0, "median_bond_angstrom": 1.62}, "Zr": {"anions_around": 5.0, "median_bond_angstrom": 1.999}}, "largest_force_left_ev_angstrom": 0.048, "structure_from_learned_potential": {"lattice_angstrom": [[11.928, 0.0, 0.0], [0.0, 11.928, 0.0], [0.0, 0.0, 11.928]], "sites_fractional": [["O", 0.8352, 0.6662, 0.8871], ["O", 0.6359, 0.2565, 0.2851], ["O", 0.0118, 0.4389, 0.3568], ["Si", 0.069, 0.9242, 0.2988], ["Si", 0.9077, 0.9869, 0.7699], ["O", 0.9818, 0.7472, 0.5445], ["O", 0.9627, 0.2908, 0.8892], ["Si", 0.2019, 0.8466, 0.0945], ["Si", 0.2918, 0.6133, 0.4762], ["O", 0.4647, 0.6799, 0.1142], ["Si", 0.8684, 0.6674, 0.5456], ["O", 0.3277, 0.8571, 0.1425], ["O", 0.2387, 0.0191, 0.8219], ["Si", 0.9142, 0.846, 0.4689], ["Si", 0.3538, 0.9552, 0.7909], ["Si", 0.5305, 0.3383, 0.312], ["Zr", 0.8575, 0.1267, 0.5719], ["O", 0.5277, 0.9037, 0.0925], ["Si", 0.2677, 0.3198, 0.6893], ["O", 0.435, 0.5813, 0.7319], ["O", 0.3158, 0.2967, 0.5631], ["O", 0.6549, 0.5816, 0.7933], ["Si", 0.4538, 0.8084, 0.1563], ["Si", 0.0267, 0.2378, 0.9958], ["O", 0.1959, 0.733, 0.0228], ["O", 0.8439, 0.4581, 0.7994], ["O", 0.223, 0.3652, 0.3659], ["Si", 0.5567, 0.524, 0.7199], ["O", 0.8279, 0.6426, 0.672], ["Si", 0.303, 0.2759, 0.4273], ["O", 0.6671, 0.5296, 0.0646], ["O", 0.9607, 0.5312, 0.0801], ["O", 0.8486, 0.2538, 0.6976], ["O", 0.5247, 0.2519, 0.9275], ["O", 0.9317, 0.8546, 0.7904], ["Zr", 0.475, 0.0102, 0.9833], ["Si", 0.7561, 0.2315, 0.3465], ["O", 0.1901, 0.0497, 0.5927], ["O", 0.9412, 0.8164, 0.0079], ["O", 0.3923, 0.5185, 0.4824], ["O", 0.4322, 0.4484, 0.9497], ["O", 0.4912, 0.41, 0.2033], ["O", 0.5534, 0.6407, 0.399], ["Si", 0.9396, 0.7573, 0.8851], ["O", 0.8529, 0.9716, 0.1485], ["O", 0.6368, 0.1603, 0.7572], ["O", 0.807, 0.0118, 0.6848], ["O", 0.4549, 0.0543, 0.7965], ["O", 0.9492, 0.1581, 0.0733], ["O", 0.0504, 0.685, 0.8649], ["Zr", 0.507, 0.5207, 0.0824], ["Si", 0.4761, 0.7521, 0.3982], ["O", 0.5076, 0.8244, 0.5081], ["O", 0.7418, 0.1578, 0.4579], ["O", 0.7985, 0.7654, 0.4756], ["O", 0.7483, 0.2895, 0.8977], ["O", 0.0177, 0.0605, 0.7365], ["O", 0.0745, 0.3385, 0.0727], ["O", 0.1318, 0.1634, 0.9521], ["Si", 0.8543, 0.3214, 0.8119], ["Si", 0.8344, 0.8546, 0.0853], ["O", 0.1649, 0.9529, 0.0183], ["Si", 0.5792, 0.0407, 0.7336], ["O", 0.82, 0.5273, 0.275], ["O", 0.8341, 0.1652, 0.2568], ["O", 0.3354, 0.0905, 0.0117], ["O", 0.2648, 0.6468, 0.6049], ["O", 0.6384, 0.9466, 0.8158], ["O", 0.1195, 0.8469, 0.1998], ["O", 0.8498, 0.031, 0.8883], ["O", 0.5796, 0.4232, 0.4056], ["O", 0.7984, 0.7487, 0.1583], ["Si", 0.1413, 0.4673, 0.333], ["Si", 0.7267, 0.9835, 0.9151], ["Si", 0.9164, 0.0871, 0.184], ["Si", 0.7914, 0.5824, 0.7863], ["O", 0.1604, 0.2389, 0.7081], ["O", 0.2567, 0.6422, 0.8276], ["Si", 0.4468, 0.9299, 0.5634], ["Si", 0.2371, 0.0358, 0.4657], ["O", 0.1508, 0.4986, 0.2009], ["Si", 0.6455, 0.208, 0.8852], ["O", 0.5506, 0.0086, 0.6074], ["Si", 0.5289, 0.5279, 0.4704], ["O", 0.969, 0.8455, 0.3437], ["O", 0.1643, 0.9497, 0.3922], ["O", 0.0264, 0.0457, 0.2522], ["Si", 0.2997, 0.579, 0.7172], ["O", 0.2448, 0.1559, 0.4054], ["O", 0.2459, 0.4539, 0.704], ["Si", 0.4563, 0.3513, 0.8594], ["O", 0.5439, 0.3957, 0.764], ["O", 0.3658, 0.9903, 0.4757], ["O", 0.1826, 0.5714, 0.4104], ["O", 0.3441, 0.7186, 0.4086], ["O", 0.4942, 0.8203, 0.2851], ["O", 0.5917, 0.5308, 0.59], ["O", 0.7324, 0.8787, 0.9963], ["Si", 0.1646, 0.6456, 0.9254], ["O", 0.9121, 0.9741, 0.5037], ["O", 0.8715, 0.5451, 0.4868], ["O", 0.3947, 0.8877, 0.901], ["Si", 0.083, 0.473, 0.085], ["Si", 0.2151, 0.0595, 0.9527], ["Si", 0.8804, 0.4642, 0.3782], ["O", 0.6512, 0.0914, 0.9673], ["O", 0.3538, 0.2927, 0.7928], ["O", 0.156, 0.5227, 0.9813], ["Zr", 0.8117, 0.5871, 0.1261], ["O", 0.8192, 0.3445, 0.3898], ["O", 0.0159, 0.1789, 0.5509], ["O", 0.4249, 0.2737, 0.3676], ["O", 0.37, 0.8945, 0.6725], ["Si", 0.0968, 0.1334, 0.6477]]}, "structure_after_r2scan": {"lattice_angstrom": [[12.039, 0.004, -0.215], [0.004, 11.668, -0.091], [-0.215, -0.091, 12.053]], "sites_fractional": [["O", 0.8421, 0.67, 0.8805], ["O", 0.6287, 0.2525, 0.2802], ["O", 0.0113, 0.4341, 0.3586], ["Si", 0.0609, 0.9163, 0.2924], ["Si", 0.913, 0.9875, 0.7637], ["O", 0.9782, 0.7503, 0.5405], ["O", 0.9626, 0.2908, 0.887], ["Si", 0.2094, 0.8464, 0.1032], ["Si", 0.2928, 0.6137, 0.4789], ["O", 0.4753, 0.689, 0.1246], ["Si", 0.8656, 0.6695, 0.5423], ["O", 0.3308, 0.8598, 0.1625], ["O", 0.2437, 0.0113, 0.8309], ["Si", 0.9112, 0.8442, 0.457], ["Si", 0.361, 0.9525, 0.8037], ["Si", 0.5248, 0.3337, 0.314], ["Zr", 0.8578, 0.1263, 0.564], ["O", 0.5277, 0.9205, 0.1136], ["Si", 0.2747, 0.3183, 0.686], ["O", 0.4373, 0.5927, 0.7376], ["O", 0.3218, 0.289, 0.5628], ["O", 0.659, 0.5911, 0.7932], ["Si", 0.4593, 0.8186, 0.1725], ["Si", 0.0263, 0.2348, 0.9933], ["O", 0.2124, 0.7329, 0.0263], ["O", 0.8446, 0.4607, 0.7906], ["O", 0.2198, 0.3588, 0.369], ["Si", 0.5562, 0.531, 0.7259], ["O", 0.8232, 0.6483, 0.6655], ["Si", 0.3032, 0.2683, 0.4276], ["O", 0.6662, 0.5206, 0.0687], ["O", 0.9618, 0.5301, 0.0758], ["O", 0.8448, 0.2504, 0.6953], ["O", 0.5309, 0.2573, 0.9319], ["O", 0.9428, 0.8546, 0.7881], ["Zr", 0.4832, 0.0234, 0.9967], ["Si", 0.7524, 0.2303, 0.3379], ["O", 0.1835, 0.0443, 0.5922], ["O", 0.9381, 0.8258, 0.0054], ["O", 0.3905, 0.5147, 0.4872], ["O", 0.4301, 0.4535, 0.9557], ["O", 0.4873, 0.4144, 0.2106], ["O", 0.5514, 0.6341, 0.4054], ["Si", 0.9456, 0.7612, 0.8858], ["O", 0.8372, 0.9763, 0.1382], ["O", 0.6289, 0.17, 0.7527], ["O", 0.8169, 0.0053, 0.6712], ["O", 0.4563, 0.0578, 0.8046], ["O", 0.9478, 0.1564, 0.0677], ["O", 0.0558, 0.6871, 0.8753], ["Zr", 0.5084, 0.5246, 0.0905], ["Si", 0.477, 0.7495, 0.4073], ["O", 0.5046, 0.8142, 0.5248], ["O", 0.7424, 0.154, 0.4461], ["O", 0.7959, 0.7646, 0.4663], ["O", 0.751, 0.295, 0.8932], ["O", 0.0215, 0.0637, 0.7363], ["O", 0.0763, 0.3354, 0.0734], ["O", 0.1301, 0.1598, 0.9507], ["Si", 0.8541, 0.3219, 0.8081], ["Si", 0.826, 0.8564, 0.0725], ["O", 0.1756, 0.9554, 0.0281], ["Si", 0.5694, 0.0482, 0.7304], ["O", 0.828, 0.534, 0.2726], ["O", 0.8302, 0.1717, 0.2453], ["O", 0.3408, 0.1009, 0.0133], ["O", 0.2694, 0.6541, 0.6056], ["O", 0.6433, 0.9494, 0.7926], ["O", 0.1181, 0.8405, 0.1966], ["O", 0.8491, 0.0312, 0.8767], ["O", 0.5745, 0.4123, 0.4156], ["O", 0.7927, 0.7481, 0.1426], ["Si", 0.1389, 0.4639, 0.3364], ["Si", 0.7269, 0.9828, 0.897], ["Si", 0.9098, 0.0882, 0.1758], ["Si", 0.7929, 0.5878, 0.7793], ["O", 0.1666, 0.24, 0.7048], ["O", 0.2553, 0.6391, 0.8292], ["Si", 0.4369, 0.9207, 0.5736], ["Si", 0.2281, 0.025, 0.4681], ["O", 0.147, 0.4981, 0.2068], ["Si", 0.6467, 0.2142, 0.8809], ["O", 0.5296, 0.0189, 0.6063], ["Si", 0.5256, 0.5217, 0.4772], ["O", 0.9627, 0.8345, 0.3333], ["O", 0.1508, 0.9421, 0.3921], ["O", 0.0165, 0.0394, 0.2458], ["Si", 0.3031, 0.5846, 0.7176], ["O", 0.2454, 0.145, 0.4075], ["O", 0.2547, 0.4556, 0.6963], ["Si", 0.4574, 0.3562, 0.8647], ["O", 0.5436, 0.4033, 0.775], ["O", 0.3496, 0.9658, 0.4823], ["O", 0.1813, 0.5699, 0.4154], ["O", 0.3456, 0.7154, 0.4075], ["O", 0.5005, 0.8255, 0.3019], ["O", 0.5873, 0.527, 0.5975], ["O", 0.7262, 0.8767, 0.9781], ["Si", 0.1716, 0.6442, 0.9302], ["O", 0.912, 0.9769, 0.4862], ["O", 0.8727, 0.5427, 0.487], ["O", 0.4098, 0.8919, 0.9154], ["Si", 0.0842, 0.4728, 0.0868], ["Si", 0.2207, 0.0602, 0.9576], ["Si", 0.882, 0.4646, 0.3761], ["O", 0.6563, 0.0919, 0.9553], ["O", 0.3591, 0.2928, 0.7926], ["O", 0.1596, 0.5213, 0.9884], ["Zr", 0.8137, 0.5827, 0.122], ["O", 0.8135, 0.3471, 0.3824], ["O", 0.0138, 0.1826, 0.5516], ["O", 0.4195, 0.2664, 0.3627], ["O", 0.3735, 0.8869, 0.6871], ["Si", 0.0964, 0.1341, 0.6468]]}, "run_times": ["r²SCAN and HSE06 on the channel's crystal in our DFT code (8 atoms): 46 s on 16 vCPUs (Intel Xeon).", "melt, quench and vibrations of the glass with PET-MAD, 6 runs (114 atoms): 2,374 to 2,482 s each on 4 vCPUs (AMD EPYC).", "r²SCAN relaxation of the glass in our DFT code, 6 runs (114 atoms): 124 to 277 s each on 16 vCPUs (AMD EPYC, Intel Xeon).", "levels of the glass in our DFT code, once with HSE06 and twice with dielectric-dependent PBE0, 6 runs (114 atoms): 188 to 464 s each on 16 vCPUs (AMD EPYC, Intel Xeon).", "melt and quench of the insulator on the channel with PET-MAD, 10 runs (244 atoms): 585 to 1,295 s each on 16 vCPUs (AMD EPYC, Intel Xeon).", "r²SCAN relaxation of the stack in our DFT code, 10 runs (244 atoms): 261 to 763 s each on 16 vCPUs (AMD EPYC, Intel Xeon)."]}